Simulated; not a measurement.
{"formula": "CsNa2PS4", "space_group": "I-42m", "property": "effective masses", "method": {"name": "r²SCAN+rVV10 without spin–orbit coupling or phonons, as the bare bands' conductivity masses, averaged over each edge's carriers at 300 K", "program": "The DFT code and BoltzTraP2 26.3.1", "known_error": "In our tests against HSE06 with spin–orbit coupling, r²SCAN's mean masses were 8% off for the electrons of 12 semiconductors and 13% off for the holes of nine, which were mostly too light."}, "notes": ["A carrier's mass is the harmonic mean over directions.", "The distance to the next band is the least at one k-point, among the states within 0.1 eV of the edge.", "Coordinates of k are in the reciprocal axes of the conventional cell.", "The remaining notes are on the crystal's structure and ground state.", "The gap in r²SCAN+rVV10 is typically 20 to 30% too narrow, by our tests."], "values": {"electron_mass_mₑ": 0.76, "electron_masses_by_direction_mₑ": {"in the ab plane": 0.94, "along c": 0.56}, "electron_density_of_states_mass_mₑ": 0.77, "effective_density_of_conduction_states_at_300_K_per_cm3": 1.7e+19, "conduction_bottom_at": "zone-boundary point k = (0, 0, 1)", "distance_to_the_next_conduction_band_eV": 1.63, "hole_mass_mₑ": 2.8, "hole_masses_by_direction_mₑ": {"in the ab plane": 2.8, "along c": 3.0}, "hole_density_of_states_mass_mₑ": 5.0, "effective_density_of_valence_states_at_300_K_per_cm3": 2.8e+20, "valence_top_at": "zone-boundary point k = (0, 0, 1)", "distance_to_the_next_valence_band_eV": 0.0}, "structure": {"cell": {"a": 7.064, "c": 8.55}, "sites": [["Cs", "2a", 0, 0, 0], ["Na", "4d", 0, 0.5, 0.25], ["P", "2b", 0, 0, 0.5], ["S", "8i", 0.1702, 0.1702, 0.3656]], "relaxed_in": "r²SCAN+rVV10", "starting_structure": "a calculated one from the Alexandria database"}, "ground_state": {"method": "r²SCAN+rVV10", "program": "dft", "energy_above_hull_meV_per_atom": 25, "magnetic_order": "none"}, "run_times": {"this_property": ["r²SCAN+rVV10 single point with band energies (8 atoms, 75 k-points, bands at 40 k-points): 9 s on 4 vCPUs (AMD EPYC).", "r²SCAN+rVV10 single point with band energies, 4 runs (8 atoms, 75 k-points): from 9 s (bands at 197 k-points) to 14 s (bands at 320 k-points) on 16 vCPUs (AMD EPYC), summing to 47 s.", "BoltzTraP2, band interpolation and Boltzmann transport (8 atoms, 4 bands, 441 irreducible k-points): 5 s on 4 vCPUs (AMD EPYC).", "Together these used 13 vCPU-minutes."]}}